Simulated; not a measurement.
{"material": "amorphous Si₆₁Al₁₅Mg₁₃Zr₁₁ oxynitride with 45% N", "nominal_atomic_percent": {"Al": 6.08, "Mg": 5.27, "N": 26.75, "O": 32.69, "Si": 24.74, "Zr": 4.46}, "how_its_cells_were_made": "The learned potential PET-MAD-S 1.6 cooled 6 melts of about 99 atoms (starting temperature 3600 to 4100 K) at 80 to 91 K/ps, with its pressure corrected to DFT's, to 45% of their starting temperature, and then to 300 K in a few ps. VASP, in r²SCAN+rVV10 without spin, then relaxed each glass's atoms and volume at 0 K. Springs kept the hot anions from pairing. So fast a quench leaves more disorder than a real glass has, and the composition may really crystallise or unmix.", "cell": "Number 5 of 6. One cell's values scatter about the glass's.", "atoms_in_the_cell": {"Al": 6, "Mg": 5, "N": 28, "O": 34, "Si": 26, "Zr": 5}, "structure": {"method": "A learned potential's quench, last relaxed in r²SCAN+rVV10 by our DFT code.", "cubic_cell_side_angstrom": 10.738, "positions_angstrom": {"Al": [[5.93, 7.47, 6.98], [7.69, 4.76, 7.78], [0.5, 5.34, 4.86], [10.25, 3.07, 6.49], [8.19, 10.58, 7.74], [3.66, 6.78, 8.37]], "Mg": [[8.69, 5.81, 0.13], [1.43, 6.22, 1.74], [5.62, 3.79, 10.33], [2.07, 2.32, 5.5], [3.38, 8.77, 2.1]], "N": [[6.8, 10.56, 4.01], [8.45, 3.69, 6.3], [7.6, 4.08, 0.81], [10.64, 6.95, 5.84], [9.56, 1.94, 0.04], [4.34, 6.34, 6.65], [9.51, 5.03, 4.02], [5.91, 2.82, 5.85], [10.18, 10.43, 2.35], [4.01, 4.17, 4.72], [3.58, 6.54, 2.82], [1.58, 4.64, 3.28], [0.65, 9.69, 5.09], [7.46, 6.48, 7.39], [10.01, 7.72, 3.31], [5.43, 2.03, 3.12], [0.9, 4.11, 10.2], [7.93, 1.31, 1.81], [3.63, 3.29, 10.6], [7.56, 7.7, 10.06], [3.26, 8.77, 5.47], [4.74, 7.87, 0.72], [1.56, 1.39, 10.09], [4.3, 1.0, 9.18], [6.71, 4.44, 3.7], [8.11, 2.26, 4.26], [5.04, 7.88, 8.65], [2.25, 10.62, 7.46]], "O": [[2.01, 7.38, 7.5], [6.07, 4.17, 8.34], [0.66, 2.67, 1.62], [8.98, 4.79, 9.15], [10.24, 5.75, 1.43], [6.03, 8.3, 5.28], [9.83, 10.41, 8.28], [2.92, 0.57, 5.09], [2.89, 5.82, 0.39], [3.27, 2.43, 7.15], [5.43, 5.23, 1.26], [0.15, 1.43, 6.28], [4.94, 0.21, 6.75], [1.46, 8.33, 1.84], [9.83, 8.19, 0.72], [9.88, 7.63, 8.4], [3.79, 0.87, 0.97], [8.32, 0.84, 6.28], [6.01, 9.96, 10.29], [8.99, 9.25, 5.1], [0.48, 5.47, 8.01], [6.49, 1.98, 10.52], [0.83, 3.97, 5.88], [2.85, 2.23, 3.0], [2.23, 6.19, 5.05], [10.47, 2.91, 8.22], [7.0, 0.87, 8.41], [8.67, 10.25, 10.72], [7.5, 8.82, 1.86], [7.85, 6.27, 2.22], [4.08, 10.37, 3.04], [3.2, 5.1, 8.71], [0.54, 2.07, 4.01], [7.56, 8.98, 7.65]], "Si": [[10.56, 4.37, 8.94], [0.31, 6.97, 7.45], [0.47, 2.49, 0.07], [9.27, 0.51, 1.14], [8.19, 7.66, 8.35], [1.4, 2.97, 2.96], [10.65, 8.79, 2.02], [6.86, 4.93, 2.06], [5.94, 0.68, 9.59], [3.07, 5.31, 3.86], [8.31, 8.75, 0.47], [8.25, 4.02, 4.46], [7.5, 2.2, 5.92], [2.62, 4.49, 10.14], [4.02, 1.19, 2.54], [3.7, 0.84, 7.59], [5.42, 3.36, 4.28], [7.03, 1.29, 3.22], [3.03, 7.23, 6.02], [10.36, 8.32, 4.93], [9.44, 6.15, 2.76], [3.25, 1.66, 10.39], [5.7, 8.34, 10.12], [2.16, 10.04, 5.8], [4.26, 6.4, 1.3], [7.93, 2.46, 0.55]], "Zr": [[4.52, 4.09, 6.94], [0.59, 0.79, 8.28], [4.87, 10.11, 4.99], [10.04, 0.51, 4.59], [7.48, 8.72, 3.85]]}}, "density": {"method": "The volume that VASP's r²SCAN+rVV10 gave after the learned potential's quench.", "known_error": "It was 4% from the measured density (root mean square) in 45 oxide glasses and dense films.", "g_per_cm3": 3.23}, "thermal_conductivity": {"method": "Calculated by the harmonic theory of Allen and Feldman, in r²SCAN+rVV10 without spin, by our plane-wave PAW DFT code. That relaxed the cell's atoms again at its volume, to 0.003 eV/Å, and found its force constants by perturbation theory, at 500 eV and Γ. They were interpolated to 4×4×4 wavevectors, with the long-ranged forces of the Born charges. A mode's diffusivity sums its couplings to the others by the heat flux, and we gave that sum's delta function a Gaussian's standard deviation of 1.5 meV, which is four spacings of the lower half of the modes. The modes have Bose–Einstein statistics, and the structure is frozen at every temperature. Anharmonicity, the long free paths of sound waves, any electrons' heat and a film's interfaces are left out.", "known_error": "It usually reads low, and it failed its check on films. For about 55 bulk oxide glasses at room temperature, it gave a median 0.8 of the measured value, and 0.65 to 1.1 for eight in ten. About a quarter of those were measured as diffusivities, which we multiplied by our own heat capacities. For 19 oxide and nitride films the median was 0.8 too, but that range was 0.5 to 1.6, and it predicted the changes between one laboratory's films no better than assuming none. In–Zn and In–Ga–Zn oxides read 0.45 to 0.75, and no oxide of Hf or Zr could be checked. Other temperatures are nearly unchecked, and the cold values can be much lower still, as Si₃N₄'s was at 100 K.", "at_300_k_w_per_m_k": 1.08, "along_x_y_and_z_at_300_k_w_per_m_k": [1.17, 1.09, 0.998], "by_temperature_w_per_m_k": {"100 K": 0.456, "150 K": 0.689, "200 K": 0.862, "250 K": 0.99, "300 K": 1.08, "400 K": 1.21, "500 K": 1.29, "600 K": 1.34}}, "dielectric_response": {"method": "Perturbation theory in r²SCAN+rVV10 by our DFT code, on a shifted 2×2×2 mesh, with the ions' part from the harmonic modes at Γ. One soft mode can dominate that part in a cell.", "known_error": "These weren't themselves checked against measurements. In 356 oxide cells both constants were a median 2% above those of a method in VASP, whose static constant erred by about 25% against measured oxides. That one was 1.6 to 1.8 times too high for five of nine films with much La or Zr, and only 0.4 to 0.6 of the four highest measured constants, those of Nb₂O₅, SrTa₂O₆, LaLuO₃ and a bismuth borate.", "electronic_dielectric_constant": 3.53, "static_dielectric_constant": 8.95, "mean_born_charges_e": {"Al": 2.79, "Mg": 2.16, "N": -2.35, "O": -2.01, "Si": 3.25, "Zr": 4.47}}, "run_times": ["r²SCAN+rVV10 relaxation, perturbation theory with a field and Allen–Feldman sums in our DFT code (104 atoms): 389 s on 16 vCPUs (AMD EPYC)."]}